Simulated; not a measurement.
{"formula": "In2Ga17", "space_group": "R-3m", "property": "Bader charges", "method": {"name": "r²SCAN, with Bader's analysis of the density", "program": "our DFT code", "known_error": "In our tests on over 100 crystals, our DFT code's and VASP's mean charges of an element differed by 0.01 e in the median, and by about 0.3 e at most, in perchlorates, where our DFT code's match a calculation with all the electrons."}, "notes": ["Sites are numbered by element in the order of the structure's list, and are given only where an element's atoms differ by 0.05 e or more.", "A Bader charge is not an oxidation state: in a salt it's usually smaller, and in an alloy it also counts how the atoms share the space.", "Our own script averages the atoms' charges, and gives any maximum of the density on a bond between two like atoms of a non-metal or metalloid to those atoms.", "Electrons between the atoms, as in an electride, count as an atom's unless the density has a maximum there."], "values": {"mean_charges_e": {"In": 0.31, "Ga": -0.04}, "charges_of_unlike_sites_e": {"Ga1": 0.03, "Ga2": -0.06, "Ga3": -0.03, "Ga4": -0.06}, "mean_basin_volumes_Å3": {"In": 22.2, "Ga": 19.1}}, "structure": {"cell": {"a": 8.633, "c": 17.17}, "sites": [["In", "6c", 0, 0, 0.3028], ["Ga", "6c", 0, 0, 0.1121], ["Ga", "9d", 0.5, 0, 0.5], ["Ga", "18f", 0.2958, 0, 0], ["Ga", "18h", 0.1359, 0.8641, 0.4498]], "relaxed_in": "r²SCAN", "starting_structure": "a calculated one from the Alexandria database"}, "ground_state": {"method": "r²SCAN", "program": "our DFT code", "energy_above_hull_meV_per_atom": 129, "magnetic_order": "none"}, "run_times": {"this_property": ["Our DFT code, r²SCAN single point with Bader charges (19 atoms, 7×7×7 k-mesh): 26 s on 16 vCPUs (Intel Xeon)."]}}